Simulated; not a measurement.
{"material": "amorphous Sb₃₆Te₃₉Se₂₅", "family": "selector and phase-change alloys", "design": {"base": "Sb", "second": "Te", "second_percent": 39, "third": "Se", "third_percent": 25, "fourth": null, "fourth_percent": 0}, "nominal_atomic_percent": {"Sb": 36.0, "Se": 25.0, "Te": 39.0}, "method": "One cell of this glass, which learned potentials quenched from the melt and DFT then relaxed. One cell's values scatter about the glass's. The melts were cooled under a load, which was chosen to bring six trial glasses near their measured densities. So fast a quench leaves more disorder than a real glass has, and the composition may really crystallise or unmix. VASP then calculated the cells in r²SCAN+rVV10 at one k-point, without spin. A cell counts as relaxed if no force is over 0.15 eV/Å. A learned potential proposes how the ions follow a strain or a field, and directions in which it slides are pinned. That can leave one cell's modulus a fifth too high. The moduli are Voigt's averages, an upper bound. Neighbours are counted within 0.4 Å of the sum of their covalent radii but not across four-membered rings, and their means are over the atoms. The mean bond length averages each kind of bond's median. The formation energy is from the elements' crystals and molecules, whose runs had their own cutoff and k-meshes, with no correction. The electrons' responses are plain r²SCAN's. The spectrum is of independent electrons on a finer mesh, with the empty bands raised by HSE06's shift. Tauc's line is fitted where α is 100,000 to 400,000 per cm. The index is at 1550 nm, from that spectrum alone. The index leaves out the defects' absorption, below the Tauc gap or under 0.25 eV in r²SCAN. A nearly gapless cell's index can be a fifth from the others'.", "check_against_measurements": {"summary": "Against measurements on chalcogenide films and glasses, this method's mean error, and its root-mean-square error in a change, were: density 3% low and 4% (32 cases, and 1 with no value); Young's modulus 14% low and 20% (32 cases); index 7% high and 11% (18 cases); dielectric constant κ 4% high and 24% (8 cases, and 2 with no value); Tauc gap 22% low and 29% (27 cases). Over amorphous materials of all sorts, they were 1% high and 2% for 50 bond lengths, and 1% high and 13% for 53 coordination numbers. Between like materials the Tauc gap did no better than predicting no change. There were too few cases to judge dielectric constant κ. No formation energy or thermal conductivity was compared.", "properties": {"density": {"bar": "met", "least_change_taken_as_resolved": "10%"}, "Young's modulus": {"bar": "missed, with an error in a change of 20%, against a bar of 13% and 44% for predicting no change", "least_change_taken_as_resolved": "22%"}, "refractive index": {"bar": "missed, with an error in a change of 11%, against a bar of 3.5% and 22% for predicting no change", "least_change_taken_as_resolved": "13%"}, "mean bond length": {"bar": "missed, with an error in a change of 2.7% among films, against a bar of 2% and 22% for predicting no change", "least_change_taken_as_resolved": "4%"}, "mean coordination number": {"bar": "missed, with an error in a change of 13% (15% among films), against a bar of 10% and 69% for predicting no change", "least_change_taken_as_resolved": "17%"}}, "failed": {"Tauc gap, between like materials": "an error in a change of 29%, against a bar of 9% and 24% for predicting no change"}}, "atoms_in_the_cell": {"Sb": 36, "Se": 25, "Te": 39}, "density_g_per_cm3": 5.606, "youngs_modulus_gpa": 18.707, "mean_coordination": 2.72, "mean_bond_length_angstrom": 2.792, "formation_energy_ev_per_atom": -0.062, "bulk_modulus_gpa": 16.873, "shear_modulus_gpa": 7.112, "failures": [], "structure_from_the_learned_potential": {"cubic_cell_side_angstrom": 14.731, "positions_angstrom": {"Sb": [[5.901, 11.714, 4.091], [4.428, 13.388, 10.554], [10.526, 12.312, 11.448], [9.582, 3.21, 6.936], [4.738, 9.519, 11.273], [12.921, 2.219, 14.234], [14.52, 13.996, 1.738], [7.524, 10.949, 9.196], [9.878, 7.733, 1.372], [6.946, 3.96, 3.252], [9.467, 0.537, 13.856], [1.177, 6.254, 8.6], [5.926, 2.602, 10.761], [2.986, 6.493, 13.989], [11.036, 8.284, 12.537], [12.116, 11.259, 0.239], [6.288, 13.606, 13.898], [4.548, 0.696, 4.237], [1.945, 4.111, 4.485], [2.317, 1.843, 9.324], [2.013, 10.44, 5.426], [0.062, 9.949, 9.066], [8.545, 0.437, 3.793], [12.117, 5.396, 3.754], [14.125, 2.989, 7.133], [13.303, 5.084, 13.995], [6.673, 8.045, 3.862], [7.101, 8.506, 7.563], [11.385, 8.198, 6.406], [11.275, 14.223, 6.713], [13.769, 11.041, 4.146], [7.289, 6.231, 10.788], [4.613, 9.666, 0.687], [2.301, 2.049, 0.02], [11.765, 1.915, 9.987], [8.239, 4.082, 14.229]], "Se": [[10.81, 5.276, 1.484], [5.103, 13.169, 6.207], [2.168, 9.017, 7.783], [1.944, 2.139, 6.689], [7.261, 2.169, 0.953], [0.06, 3.872, 9.492], [6.171, 14.18, 2.621], [11.652, 14.419, 12.588], [0.785, 4.3, 12.837], [13.726, 7.554, 9.238], [5.173, 9.459, 5.596], [12.28, 8.006, 3.889], [10.723, 2.019, 0.917], [7.399, 9.646, 11.405], [9.079, 2.515, 12.207], [11.539, 4.087, 8.382], [5.21, 7.874, 13.459], [7.388, 4.21, 9.143], [7.003, 6.099, 1.585], [4.887, 11.236, 8.987], [8.838, 7.36, 13.766], [13.492, 0.632, 8.475], [0.121, 11.435, 1.442], [9.113, 7.092, 8.773], [3.642, 3.859, 10.269]], "Te": [[1.548, 8.822, 0.145], [4.469, 0.873, 12.99], [9.462, 11.141, 13.751], [1.744, 8.09, 2.884], [1.256, 6.95, 11.778], [8.752, 13.058, 5.625], [7.393, 13.724, 11.329], [6.153, 5.671, 5.671], [9.61, 5.53, 5.214], [7.252, 10.199, 1.678], [1.637, 9.76, 11.617], [2.588, 14.386, 1.462], [3.383, 6.132, 5.789], [10.901, 13.937, 2.022], [10.968, 11.253, 2.88], [5.777, 4.576, 12.908], [8.999, 9.479, 5.556], [0.64, 5.515, 2.184], [3.315, 11.492, 2.939], [4.899, 0.67, 8.586], [12.614, 10.795, 6.855], [9.605, 0.479, 8.804], [2.52, 13.026, 6.411], [11.184, 1.803, 5.028], [0.505, 13.255, 12.272], [6.715, 1.912, 5.667], [4.945, 7.195, 9.487], [4.239, 3.207, 2.636], [14.479, 2.568, 1.824], [0.019, 5.86, 5.999], [12.54, 8.413, 0.435], [11.763, 5.624, 11.734], [14.143, 13.79, 4.565], [1.572, 13.052, 9.692], [10.515, 9.082, 9.692], [4.159, 11.8, 13.418], [4.431, 6.99, 2.264], [12.91, 10.737, 11.628], [0.747, 1.332, 12.407]]}}, "structure_relaxed_by_dft": {"cubic_cell_side_angstrom": 14.973, "positions_angstrom": {"Sb": [[6.212, 11.759, 4.084], [4.519, 13.682, 10.77], [10.74, 12.668, 11.606], [9.768, 3.215, 7.085], [4.769, 9.659, 11.439], [13.034, 2.337, 14.491], [14.804, 14.247, 1.889], [7.552, 11.144, 9.35], [10.06, 7.848, 1.302], [6.944, 3.992, 3.462], [9.659, 0.374, 14.27], [1.074, 6.415, 8.766], [5.905, 2.7, 11.095], [2.824, 6.682, 14.132], [11.164, 8.341, 12.642], [12.344, 11.417, 14.919], [6.363, 13.735, 14.064], [4.923, 0.366, 4.298], [2.12, 3.977, 4.237], [2.328, 1.969, 9.552], [2.481, 10.554, 5.503], [0.103, 10.133, 9.074], [8.948, 0.371, 3.897], [12.222, 5.418, 3.767], [14.5, 3.141, 7.235], [13.486, 5.224, 14.237], [6.76, 8.051, 3.875], [7.154, 8.655, 7.657], [11.623, 8.249, 6.411], [11.529, 14.47, 7.042], [13.844, 11.14, 3.931], [7.279, 6.316, 10.992], [4.762, 9.86, 0.677], [2.099, 2.183, 0.021], [12.042, 2.16, 10.121], [8.427, 3.97, 14.482]], "Se": [[11.021, 5.398, 1.466], [5.293, 13.418, 6.232], [2.23, 9.158, 7.898], [2.04, 2.313, 6.939], [7.33, 2.291, 1.189], [0.029, 4.03, 9.639], [6.664, 14.171, 2.681], [11.832, 14.735, 12.936], [0.786, 4.453, 13.142], [13.927, 7.811, 9.464], [4.94, 9.72, 5.752], [12.438, 8.022, 3.917], [10.804, 2.152, 0.902], [7.42, 9.736, 11.507], [8.91, 2.26, 12.557], [11.696, 4.239, 8.489], [5.138, 8.013, 13.535], [7.304, 4.273, 9.39], [7.418, 6.37, 1.868], [4.932, 11.487, 9.193], [8.983, 7.507, 13.958], [13.75, 0.808, 8.703], [0.073, 11.712, 1.416], [9.078, 7.24, 8.863], [3.598, 3.917, 10.731]], "Te": [[1.651, 9.033, 0.358], [4.59, 0.841, 13.291], [9.65, 11.383, 13.863], [2.011, 8.072, 2.988], [1.04, 7.239, 12.019], [9.118, 13.253, 5.748], [7.495, 13.841, 11.485], [6.083, 5.846, 5.753], [9.739, 5.411, 5.204], [7.425, 10.328, 1.681], [1.698, 9.959, 11.635], [2.565, 14.686, 1.338], [3.128, 6.155, 5.739], [11.076, 14.168, 2.098], [11.146, 11.468, 2.774], [5.927, 4.671, 13.245], [9.153, 9.489, 5.628], [0.75, 5.542, 2.186], [3.662, 11.736, 2.843], [4.913, 0.768, 8.815], [12.882, 10.775, 6.821], [9.85, 0.616, 9.047], [2.72, 13.257, 6.456], [11.451, 1.756, 5.28], [0.673, 13.602, 12.681], [6.842, 1.955, 5.661], [4.959, 7.324, 9.661], [4.321, 3.227, 2.549], [14.669, 2.626, 1.84], [0.023, 6.069, 6.162], [12.757, 8.619, 0.274], [11.884, 5.626, 11.984], [14.352, 13.772, 4.722], [1.629, 13.273, 10.143], [10.458, 9.217, 9.805], [4.197, 11.972, 13.479], [4.638, 7.147, 2.164], [13.035, 11.006, 11.768], [0.673, 1.455, 12.63]]}}, "run_times": ["melt and quench on a learned NEP in LAMMPS, and an anneal on PET-MAD-S 1.6, 6 runs (100 atoms): 1,022 to 1,081 s each on 4 vCPUs (AMD EPYC).", "r²SCAN+rVV10 relaxation in VASP, 5 runs (100 atoms): 841 to 3,824 s each on 16 vCPUs (AMD EPYC, Intel Xeon).", "r²SCAN response to a field in VASP, with no result: 11,046 s on 16 vCPUs (AMD EPYC).", "r²SCAN+rVV10 elastic constants in VASP, 5 runs (100 atoms): 862 to 1,551 s each on 16 vCPUs (AMD EPYC).", "HSE06 levels in VASP, 3 runs (100 atoms): 236 to 274 s each on 16 vCPUs (AMD EPYC, Intel Xeon).", "r²SCAN optical spectrum in VASP, 3 runs (100 atoms): 423 to 1,090 s each on 16 vCPUs (AMD EPYC, Intel Xeon).", "r²SCAN response to a field in VASP, 2 runs (100 atoms): 3,362 to 4,773 s each on 16 vCPUs (AMD EPYC).", "r²SCAN+rVV10 force constants in VASP, 2 runs (100 atoms): 662 to 690 s each on 16 vCPUs (AMD EPYC)."]}